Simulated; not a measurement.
{"formula": "BaSi", "space_group": "Cmcm", "property": "plasma frequency and Fermi velocity", "method": {"name": "r²SCAN", "program": "The DFT code and BoltzTraP2 26.3.1", "known_error": "In our tests on 28 metals, its plasma frequencies missed the measured ones by 13% in the median and were mostly too high, most of all in the magnets Fe and FeSn, at 1.7 and 2.6 times the measured."}, "notes": ["BoltzTraP2 interpolated the bands from 1853 irreducible k-points. The sums over the Fermi surface are at 300 K, without spin–orbit coupling. The plasma frequency is Drude's, unscreened. All electrons are taken to have one mean free path λ, which isn't calculated. Correlations that make electrons heavier are left out."], "caution": "Some of these results are doubtful; see the notes after them.", "values": {"plasma_frequency_eV": 1.74, "rms_fermi_velocity_1e5_m_per_s": 3.84, "resistivity_times_mean_free_path_1e-16_ohm_m2": 73.4, "lowest_plasma_frequency_eV": 1.1, "highest_plasma_frequency_eV": 2.49, "resistivity_times_mean_free_path_along_best_axis_1e-16_ohm_m2": 41.3, "resistivity_times_mean_free_path_along_worst_axis_1e-16_ohm_m2": 148}, "structure": {"cell": {"a": 5.063, "b": 12.053, "c": 4.146}, "sites": [["Ba", "4c", 0, 0.1392, 0.25], ["Si", "4c", 0, 0.4425, 0.25]], "relaxed_in": "r²SCAN", "starting_structure": "a measured one from the Crystallography Open Database"}, "ground_state": {"method": "r²SCAN", "program": "dft", "energy_above_hull_meV_per_atom": 0, "magnetic_order": "none"}, "notes_on_the_results": {"notes": ["The plasma frequency is 2.49 eV along c, 1.31 along a and 1.10 along b, with a root mean square of 1.74.", "The resistivity times λ is 41.3 × 10⁻¹⁶ Ω m² along c, 101 along a and 148 along b, with a harmonic mean of 73.4.", "These figures aren't quite converged: between the two densest k-meshes that were used, the lowest, the middle and the highest plasma frequency differ by 0.03, 0.02 and 0.15 eV, and their root mean square by 5%.", "The remaining notes are on the crystal's structure and ground state.", "Learned potentials relaxed some other structures of this formula and put them higher, and DFT didn't calculate them, so one may still be lower."]}, "run_times": {"this_property": ["r²SCAN single point with band energies, 5 runs (4 atoms, 384 k-points): from 10 s (bands at 288 k-points) to 20 s (bands at 320 k-points) on 4 vCPUs, summing to 71 s.", "r²SCAN single point with band energies, 2 runs (4 atoms, 384 k-points): 5 s (bands at 696 k-points) and 31 s (bands at 1,853 k-points) on 16 vCPUs.", "BoltzTraP2, band interpolation and Boltzmann transport, 4 runs (4 atoms, 3 bands): from 3 s (112 irreducible k-points) to 15 s (1,853 irreducible k-points) on 4 vCPUs, summing to 26 s.", "Together these used 16 vCPU-minutes."]}}